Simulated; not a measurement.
{"formula": "RbLi2Br2Cl", "space_group": "Cmcm", "property": "spin–orbit splittings at the band edges", "method": {"name": "r²SCAN with spin–orbit coupling", "program": "dft", "known_error": "In our tests on 11 semiconductors with no atom heavier than tellurium, r²SCAN's split-off energies were typically 5% under the measured ones (in Carrier and Wei, arXiv:cond-mat/0403409), while its gaps are usually too narrow, and its spin splittings have had only one test against measurement (Sakano et al., arXiv:1205.3005)."}, "notes": ["The bands, and so the gap, were made self-consistent with spin–orbit coupling, with no atom moved.", "The crystal has an inversion, which with time reversal keeps every level twofold, so no band's spins are split.", "Coordinates of k are in the reciprocal axes of the conventional cell.", "The remaining notes are on the crystal's structure and ground state.", "The gap of a halide in r²SCAN+rVV10 is typically 25 to 35% too narrow, by our tests."], "structure": {"cell": {"a": 9.681, "b": 11.465, "c": 5.817}, "sites": [["Rb", "4c", 0, 0.1758, 0.25], ["Li", "8e", 0.3452, 0, 0], ["Br", "8g", 0.2075, 0.8756, 0.25], ["Cl", "4c", 0, 0.5969, 0.25]], "relaxed_in": "r²SCAN+rVV10", "starting_structure": "a calculated one from the Alexandria database"}, "values": {"r²SCAN_gap_without_the_coupling_eV": 5.28, "r²SCAN_gap_with_the_coupling_eV": 5.23, "valence_top_at": "zone-boundary point k = (0, 1, 0)", "conduction_bottom_at": "Γ", "valence_spin_splitting_meV": 0, "valence_spin_splitting_coefficient_α_eV_Å": 0, "conduction_spin_splitting_meV": 0, "conduction_spin_splitting_coefficient_α_eV_Å": 0}, "ground_state": {"method": "r²SCAN+rVV10", "program": "dft", "energy_above_hull_meV_per_atom": 40, "magnetic_order": "none"}, "notes_on_the_results": {"notes": ["Without the coupling, neither edge is a threefold level that lies clear of the other bands, so no split-off energy is given."]}, "run_times": {"this_property": ["r²SCAN single point, 2 runs (12 atoms): 9 s (32 k-points) and 13 s (120 k-points) on 4 vCPUs (Intel Xeon).", "r²SCAN single point with band energies, 3 runs (12 atoms, 32 k-points): from 13 s (bands at 15 k-points) to 17 s (bands at 55 k-points) on 4 vCPUs (Intel Xeon), summing to 44 s.", "r²SCAN+SOC single point with band energies (12 atoms, 32 k-points, with a search for the band edges over many further k-points): 14 s on 16 vCPUs (Intel Xeon).", "Together these used 8.1 vCPU-minutes."]}}